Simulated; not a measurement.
{"formula": "RbTlSe", "space_group": "P3m1", "property": "orbital make-up of the electronic states", "method": {"name": "r²SCAN+rVV10, with Löwdin's projections of the states", "program": "our DFT code", "known_error": "In our tests on 61 crystals, our DFT code and VASP agreed within 0.05 eV on a centre and 1 point on a share nine times in ten, but another choice of orbitals often changes a share by 10 to 60% of itself, and typically moves a centre by 0.1 eV, or by 0.3 for an early metal's d and 0.7 for a metal's p."}, "notes": ["Our DFT code projects the states on free atoms' orbitals, made orthogonal by Löwdin's method, and our own script averages over energy, so counts and shares are approximate.", "A shell's centre is the mean energy of the middle 80% of its filled states, over all its element's atoms, and its marks are the means around their 10% and 90% points. Its count includes its share of the bonds, so a formally empty shell has one too.", "Energies are from the valence-band top, and states are counted down to −17 eV. A shell may have gaps between its marks, so its centre is a mean and needn't be a level. Weight in a distant band can pull a mark far out, and the centre too.", "The shares of the highest filled and the lowest empty state are means over any states that are degenerate with them. Those within 0.3 eV can differ, since a flatter band nearby can outweigh that state.", "The rest of the states lies in shells that aren't named, such as most elements' outer s, or in no orbital, as between the atoms. Most metals' empty p shells aren't projected on, so their neighbours' counts and shares take in part of that weight.", "These states are calculated without spin–orbit coupling, which would split Rb 4p, Se 4p and Tl 6p.", "The remaining notes are on the crystal's structure and ground state.", "The gap in r²SCAN+rVV10 is typically 20 to 30% too narrow, by our tests.", "With spin–orbit coupling a gap in r²SCAN+rVV10 is usually too narrow, so it needn't be nearer the real one than the gap without."], "caution": "The crystal's structure or ground state is in some doubt; see the notes after the results.", "values": {"filled_shells": {"Rb 4p": {"electrons_per_atom": 6.0, "centre_eV": -11.17, "lower_mark_eV": -11.5, "upper_mark_eV": -10.8}, "Tl 6s": {"electrons_per_atom": 1.8, "centre_eV": -4.84, "lower_mark_eV": -5.9, "upper_mark_eV": -0.6}, "Tl 6p": {"electrons_per_atom": 1.4, "centre_eV": null, "lower_mark_eV": null, "upper_mark_eV": -0.5}, "Se 4p": {"electrons_per_atom": 4.8, "centre_eV": -1.35, "lower_mark_eV": -3.8, "upper_mark_eV": -0.4}}, "shares_within_0.3_eV_of_the_valence_band_top_percent": {"Se 4p": 70, "Tl 6s": 14, "Tl 6p": 10, "the rest": 7}, "shares_within_0.3_eV_of_the_conduction_band_bottom_percent": {"Tl 6p": 54, "Se 4p": 13, "Tl 6s": 3, "the rest": 31}, "shares_of_the_highest_filled_state_percent": {"Se 4p": 74, "Tl 6s": 18, "Tl 6p": 2, "the rest": 6}, "shares_of_the_lowest_empty_state_percent": {"Tl 6p": 54, "Se 4p": 12, "Tl 6s": 1, "the rest": 33}}, "structure": {"cell": {"a": 4.494, "c": 6.201}, "sites": [["Rb", "1a", 0, 0, 0], ["Tl", "1b", "1/3", "2/3", 0.4363], ["Se", "1c", "2/3", "1/3", 0.6678]], "relaxed_in": "r²SCAN+rVV10", "starting_structure": "a calculated one, made by putting other elements into a structure from the Materials Project or the Crystallography Open Database and relaxing it with the learned potential PET-OMat"}, "ground_state": {"method": "r²SCAN+rVV10", "program": "our DFT code", "energy_above_hull_meV_per_atom": 42, "magnetic_order": "none"}, "notes_on_the_results": {"notes": ["Part of Tl 6p lies far down, among the s bands, which pull its lower mark down to −11.6 eV, and can pull its centre too, which comes out at −2.41 eV, so neither is given as a value.", "The highest energy at which Rb 4p holds most of the states is −11.03 eV, with no empty range between that and the next filled states.", "The remaining notes are on the crystal's structure and ground state.", "The crystal's strongest bonds, judged by their lengths, formed layers before its relaxation, and now form a three-dimensional network.", "The crystal lies 42 meV per atom above another structure of this formula, one built by analogy in space group Pnma."]}, "run_times": {"this_property": ["Our DFT code, r²SCAN+rVV10 single point with density of states (3 atoms, 196 k-points, 1,764-point k-mesh for the density of states): 17 s on 4 vCPUs (AMD EPYC)."]}}